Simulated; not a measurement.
{"series": "The electrons' wind on atoms that jump 2.58 Å into a vacancy of V", "what_changes": "the jumping element", "about": "These values are gathered from the members' own records, and the series may have further members that aren't given here. A pair of members is compared in the methods that have both. The methods disagree on it if two put it in opposite orders, each by more than any stated margin, and it's otherwise too close to tell if one is within that margin. Signs are counted likewise. A percentage is null where the mean size is within the margin. Agreement between methods doesn't show that they're right.", "quantities": [{"quantity": "the wind's coefficient K, in µΩ·cm, for a current along the jump", "methods_and_checks": ["By our own script, with one relaxation time, on Hamiltonians from plane-wave PAW DFT, for a named jump into a vacancy in the bulk. K is the current's work over the whole jump, divided by the jump's length, the charge e and the current density. It's negative where the atom is pushed along the electrons' flow, towards the anode, and K over the metal's resistivity is the wind's part of this jump's effective charge Z*. The field's direct force isn't in it. An element's measured Z* combines all the jumps that carry it through the crystal, and a solute's also has the flow of vacancies around it. This method missed its lab check. Against 14 firmly measured effective charges times resistivities, nearly all in noble or simple metals, the main method had the wrong sign in 1 (sodium, whose cold cell distorted), and erred by a factor of 1.7 on average, with a wrong sign counted as tenfold. Against 14 less certain ones it had the wrong sign in 4, and the factor was 3.3. In transition metals its sign was wrong in 3 of 4. Most measurements include the direct force, and laboratories differ severalfold. We found none for Ru, Mo, Rh, Ir, W or a compound."], "members": [{"member": "Mg"}, {"member": "Al"}, {"member": "Si"}, {"member": "Ti"}, {"member": "V"}, {"member": "Cr"}, {"member": "Mn"}, {"member": "Fe"}, {"member": "Co"}, {"member": "Ni"}, {"member": "Cu"}, {"member": "Zn"}, {"member": "Ga"}, {"member": "Ge"}, {"member": "Zr"}, {"member": "Nb"}, {"member": "Mo"}, {"member": "Ru"}, {"member": "Rh"}, {"member": "Pd"}, {"member": "Ag"}, {"member": "In"}, {"member": "Sn"}, {"member": "Hf"}, {"member": "Ta"}, {"member": "W"}, {"member": "Re"}, {"member": "Ir"}, {"member": "Pt"}]}]}